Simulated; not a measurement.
{"formula": "Ti5Mn4Ag", "space_group": "P4/mmm", "property": "Bader charges", "method": {"name": "r²SCAN, with Bader's analysis of the density", "program": "our DFT code", "known_error": "In our tests on over 100 crystals, our DFT code's and VASP's mean charges of an element differed by 0.01 e in the median, and by about 0.3 e at most, in perchlorates, where our DFT code's match a calculation with all the electrons."}, "notes": ["Sites are numbered by element in the order of the structure's list, and are given only where an element's atoms differ by 0.05 e or more.", "A Bader charge is not an oxidation state: in a salt it's usually smaller, and in an alloy it also counts how the atoms share the space.", "Our own script averages the atoms' charges, and gives any maximum of the density on a bond between two like atoms of a non-metal or metalloid to those atoms.", "Electrons between the atoms, as in an electride, count as an atom's unless the density has a maximum there.", "The remaining notes are on the crystal's structure and ground state.", "r²SCAN can give a metal moments that are too large, or that the real one lacks, and can choose the wrong order."], "caution": "The crystal's structure or ground state is in some doubt; see the notes after the results.", "values": {"mean_charges_e": {"Ti": 1.12, "Mn": -1.18, "Ag": -0.91}, "charges_of_unlike_sites_e": {"Ti1": 1.07, "Ti2": 1.13, "Ti3": 1.13, "Mn1": -1.06, "Mn2": -1.29}, "mean_basin_volumes_Å3": {"Ti": 10.7, "Mn": 17.1, "Ag": 21.6}}, "structure": {"cell": {"a": 2.997, "c": 15.95}, "sites": [["Ti", "1a", 0, 0, 0], ["Ti", "2g", 0, 0, 0.1957], ["Ti", "2g", 0, 0, 0.3747], ["Mn", "2h", 0.5, 0.5, 0.0955], ["Mn", "2h", 0.5, 0.5, 0.289], ["Ag", "1d", 0.5, 0.5, 0.5]], "relaxed_in": "r²SCAN", "starting_structure": "a calculated one from the Alexandria database"}, "ground_state": {"method": "r²SCAN", "program": "our DFT code", "energy_above_hull_meV_per_atom": 12, "magnetic_order": "ferrimagnetic", "kind_of_order_is_decided_in_this_method": false}, "notes_on_the_results": {"notes": ["The remaining notes are on the crystal's structure and ground state.", "The magnetic order is undecided, since the lowest states are too close to rank with confidence."]}, "run_times": {"this_property": ["Our DFT code, r²SCAN single point with Bader charges (10 atoms, 576 k-points, spin-polarised): 1.7 min on 4 vCPUs (AMD EPYC)."]}}